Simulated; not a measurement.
{"formula": "La3Au3Bi4", "space_group": "I-43d", "property": "point defect", "of": {"defect": "interstitial Au"}, "method": {"name": "HSE06 supercell at one k-point, with the atoms held where r²SCAN+rVV10 left them after a search in PBEsol, and corrected for its size", "program": "VASP 6.6.1, with our DFT code for the band gap and the permittivities, and pydefect 0.10.1 for the correction"}, "notes": ["Charges from +3 to −1 were calculated, in a supercell of 60 atoms whose images lie 10.3 Å apart. There, at one mean-value k-point, away from Γ, VASP relaxed nine defect structures with PBEsol, and then, with r²SCAN+rVV10, the best at each charge that the defect held. A relaxation stops, often at its first step in the second functional, once it is predicted to gain under 4 meV more in the first or 8 meV in the second, and that gain is counted. One that runs out of steps may have up to 50 meV left. The size correction (after Kumagai and Oba) uses a static permittivity of 34.", "Only its likeliest places were calculated, so a lower one may have been missed. Only the nearest neighbours are listed, so longer bonds may be left out.", "A shallow level's depth isn't the hybrid's own, since the model takes its mass and permittivity from the study in r²SCAN.", "The remaining notes are on the crystal's structure and ground state.", "The ground state's band edges weren't searched for again with spin–orbit coupling, so its gap with that may be too wide. The ground state's two gaps alone don't show whether spin–orbit coupling has inverted the bands.", "Without spin–orbit coupling, the gap in r²SCAN+rVV10 of a compound of Pb, Bi or Po can be far wider than the real one, as it is in PbTe and Bi₂Te₃.", "With spin–orbit coupling a gap in r²SCAN+rVV10 is usually too narrow, unless the bands are inverted, so it needn't be nearer the real one than the gap without."], "caution": "Some of these results are doubtful; see the notes after them.", "values": {"host_band_gap_eV": 0.77, "stable_charges": [1, 0], "transition_levels": [{"charges": "+1/0", "above_valence_band_eV": 0.77, "below_conduction_band_eV": 0.0, "kind": "shallow donor"}]}, "structure": {"cell": {"a": 10.334}, "sites": [["La", "12a", 0.375, 0, 0.25], ["Au", "12b", 0.875, 0, 0.25], ["Bi", "16c", 0.0874, 0.0874, 0.0874]], "relaxed_in": "r²SCAN+rVV10", "starting_structure": "a calculated one from the Materials Project"}, "ground_state": {"method": "r²SCAN+rVV10", "program": "our DFT code", "energy_above_hull_meV_per_atom": 0, "magnetic_order": "none"}, "notes_on_the_results": {"notes": ["VASP then ran HSE06 on two of the defect's structures and on the perfect cell, with the atoms held. Those are the states that were stable in r²SCAN or might become so, with any other spin that lay lowest in PBEsol but that neither of the two could hold, and the hybrid hasn't tested any other charge. The valence-band top is the perfect cell's highest level, moved by r²SCAN's step from its k-point to the true top, and the gap of 0.8 eV is HSE06's by our DFT code. These values leave out spin–orbit coupling, which narrows the ground state's gap by 0.20 eV.", "As the Fermi level rises through the gap, the defect's charge goes from +1 to 0. (+1/0) is shallow: no deeper state of its electron was found, and a hydrogen-like model with a calculated band mass of 0.21 free-electron masses binds it by under 0.01 eV. No negative state was found to be stable in the gap.", "Counting from the valence-band top, the study from r²SCAN+rVV10's energies, in the same gap, has (+1/0) shallow, under 0.01 eV from the conduction-band bottom by a hydrogen-like model.", "At a charge of +1, it has 2 Bi at 2.66 to 2.73 Å, 3 La at 2.99 Å and 3 Au at 3.03 to 3.06 Å.", "In HSE06 some of the charge is in a band at a charge of 0, so that state is left out.", "Where Au has a partly filled d or f shell, its levels are less sure, since its structures and spins come from semilocal functionals, and a hybrid too can misplace such a shell. Much of the conduction-band bottom lies on La, whose 4f levels r²SCAN+rVV10 misplaces, so the defect's levels are less sure than usual.", "These further numbers aren't settled. A state at a charge of 0 isn't counted, since some of the charge is in a band. If it is counted, then by HSE06's own states, at +1 and 0, (+1/0) lies 0.27 eV inside the conduction band. The energy of so spread an electron depends on the cell. At its one k-point, the perfect crystal's lowest empty level lies 0.48 eV above the conduction-band bottom, and the electron gains up to 0.08 eV by exchange with itself."], "on_the_method": {"known_error": "This sort of defect wasn't checked systematically, but donors' levels deeper than 0.1 eV were 0.3 eV from measured ones on average, and anion vacancies' 0.5 eV."}}, "run_times": {"this_property": ["Our DFT code, r²SCAN single point, 2 runs (20 atoms): 20 s (3×3×3 k-mesh) and 44 s (5×5×5 k-mesh) on 4 vCPUs (AMD EPYC).", "Our DFT code, r²SCAN single point with band energies, 2 runs (20 atoms, 4×4×4 k-mesh): 18 s (bands at 20 k-points) and 32 s (bands at 28 k-points) on 16 vCPUs (AMD EPYC).", "Our DFT code, r²SCAN single point with band energies (20 atoms, 4×4×4 k-mesh, bands at 12 k-points): 56 s on 4 vCPUs (AMD EPYC).", "Our DFT code, HSE06 single point with band energies (20 atoms, 3×3×3 k-mesh, bands at 3 k-points): 4.8 min on 16 vCPUs (AMD EPYC).", "Our DFT code, r²SCAN single point with band energies (20 atoms, 32 k-points, bands at 4 k-points): 32 s on 4 vCPUs (AMD EPYC).", "Our DFT code, r²SCAN DFPT Γ-point phonons, permittivity and Born charges with their ground state (20 atoms, 5×5×5 k-mesh, further k-points of its own for the field's response): 5.3 min on 16 vCPUs (AMD EPYC).", "pydefect, finite-size charge corrections, 10 runs: 2 to 3 s each on 4 vCPUs, summing to 24 s.", "Its runs, timed or not, include those on the perfect crystal, and the semilocal search for the defect's structures."]}}